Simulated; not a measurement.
{"material": "amorphous SiO₂/largely crystalline HfO₂ with an oxide layer of 75% Y and 25% Li", "family": "dipole layers between amorphous silica and largely crystalline hafnia", "design": {"dopant": "Li", "codopant": "Y", "share": 75}, "added_cations_1e14_per_cm2": {"Li": 1.81, "Y": 5.44}, "method": "Learned potentials made this structure. NEP89 quenched the two films, and PET-MAD relaxed them, and then, with every mass set to 25 u, melted the middle of the stack at 5000 K, held it at 3200 K for 4.5 ps, cooled it to 1400 K in 9 ps and then to 100 K, and relaxed it. r²SCAN at 500 eV (PAW, Γ point, dipole correction) then relaxed it for up to 12 steps, towards 0.12 eV/Å. Atoms tagged 0 stayed where the potentials put them, and those tagged 2 moved as one body. The undoped stacks' and crystalline oxides' values were calculated beforehand in the DFT code, with the same PAW files. A threshold shift is the vacuum step of a blank, which is the same stack with a layer of HfO₂, less this stack's.", "check_against_measurements": "This method missed its check: for six elements, differences between mean shifts were 0.32 V off, where 0.25 was allowed and predicting no change gives 0.44. That supports a large change's direction, and not its size. The other quantities are unchecked. No measured shift was compared for Li. Measured with Y alone, in other stacks: −0.14 V for 0.1 nm of its oxide, and −0.22 V for 0.7 nm (Zheng et al., IEEE Transactions on Electron Devices, 2022).", "limits": "There is no silicon channel, gate metal or fixed charge, and the layer was put at the interface by hand. The potentials have no explicit long-range electrostatics. PET-MAD's energies favour large dipoles more than r²SCAN's do, so it probably exaggerates differences between layers. The slab's free faces can set its gap. The melt's height is fixed by an assumed volume for each oxide, which the added thickness mostly repeats.", "note": "This is one small glass. Its step scatters from glass to glass by 0.6 to 1.2 V, depending on the layer, so only the mean of many is a prediction. A state's shares are as the DFT code divides it among the atoms, and another division would give other shares.", "zero_of_the_shifts": "The blank only adds HfO₂ to HfO₂, which should shift nothing, yet its vacuum step lies 0.26 ± 0.05 V from that of the stack with no layer, for an unknown cause. So the zero of these shifts is unsure by about that much, and those from the blank were mostly more negative than the measured ones.", "threshold_shift_of_all_cells_V": {"mean": -0.529, "standard_error": 0.073, "cells": 128, "mean_from_the_stack_with_no_layer": -0.265}, "r2SCAN": {"vacuum_step_hafnia_less_silica_eV": -1.602, "slab_gap_eV": 3.982, "highest_filled_state_shares": {"Si": 0.02, "O": 0.95, "Hf": 0.01, "Y": 0.03, "Li": 0.0}, "lowest_empty_state_shares": {"Si": 0.0, "O": 0.41, "Hf": 0.56, "Y": 0.03, "Li": 0.0}, "threshold_shift_V": -0.23, "largest_force_left_eV_per_angstrom": 0.097, "dopants": {"Li": {"effective_coordination_number": 3.74, "oxygen_bond_angstrom": 1.973, "share_of_its_oxygens_on_Si": 0.5, "share_of_its_oxygens_on_Hf": 0.5}, "Y": {"effective_coordination_number": 4.75, "oxygen_bond_angstrom": 2.225, "share_of_its_oxygens_on_Si": 0.52, "share_of_its_oxygens_on_Hf": 0.48}}, "Si_O_Si_bridges": 41, "oxygens_on_one_Si": 14, "O_O_bonds": 0}, "structure_from_the_learned_potentials": {"cell_angstrom": [10.5, 10.5, 29.0], "elements": "Si O O O O Si O Si O O O O O O O O Si O O O O Si Si O Si Si Si Si O O O O O O O O O Si O O O Si Si O O O Si O Si Si Si Si O O Si O O O O O O O Si Si O O Si Si O Si O O Hf O O O Hf O O Hf O Hf Hf Hf O O O Hf Hf Hf O O O O O O O O O O O Hf O Hf Hf O O O Hf Hf O Hf O Hf O O O O O Hf Hf O O O O O Hf O O O O Hf Hf O Hf O O O O O O O Hf Hf O O O Y O O Li Y O O Y Y Li O Y O Y O", "tags": "111110011001101000000000011101110111111111001001100110110110101100000001212111111121211212121212122122221121111111212222212221112212211122221222111111111111111111", "positions_angstrom": [[2.674, 0.362, 11.135], [3.978, 4.59, 10.774], [7.785, 2.697, 16.262], [2.964, 6.825, 11.539], [4.176, 0.058, 10.502], [8.188, 0.898, 6.874], [1.486, 5.811, 5.226], [1.434, 2.838, 12.245], [6.381, 4.406, 11.748], [5.612, 6.841, 7.222], [10.018, 4.666, 8.485], [8.576, 5.61, 11.748], [7.308, 9.758, 12.572], [2.063, 1.444, 7.846], [8.782, 9.104, 10.477], [3.98, 1.221, 5.897], [5.26, 0.381, 6.468], [0.76, 6.857, 7.541], [5.217, 0.581, 8.068], [10.128, 4.132, 5.978], [8.543, 2.496, 7.201], [6.962, 6.324, 8.021], [1.515, 7.2, 6.135], [6.756, 0.891, 6.062], [4.861, 9.972, 9.176], [2.551, 5.337, 11.048], [9.448, 2.237, 10.605], [5.336, 2.131, 13.991], [9.312, 0.175, 5.9], [1.368, 2.131, 13.687], [4.934, 8.084, 12.978], [1.918, 4.409, 12.223], [3.102, 7.544, 6.348], [9.965, 9.517, 12.955], [2.388, 1.96, 11.251], [7.051, 4.946, 14.805], [6.264, 9.389, 9.795], [7.655, 3.431, 14.845], [1.644, 10.353, 9.982], [10.296, 1.657, 9.31], [6.885, 5.543, 9.478], [4.842, 4.321, 12.126], [1.259, 4.335, 5.939], [4.125, 8.691, 8.483], [1.583, 5.588, 9.809], [7.865, 5.227, 7.155], [2.407, 1.551, 6.215], [4.412, 5.49, 13.28], [3.754, 7.02, 12.938], [0.943, 5.465, 8.362], [9.067, 4.085, 7.234], [7.793, 9.149, 9.208], [4.584, 2.84, 12.736], [0.387, 9.993, 7.765], [8.798, 9.936, 11.928], [6.921, 2.39, 13.835], [1.448, 0.438, 5.519], [8.83, 0.997, 11.412], [5.016, 0.587, 14.343], [7.754, 7.709, 8.453], [8.297, 3.352, 10.234], [8.077, 10.421, 8.22], [7.605, 4.761, 10.744], [1.513, 6.631, 15.022], [0.643, 8.482, 5.582], [5.111, 9.277, 6.143], [0.287, 9.986, 6.141], [4.492, 8.036, 7.026], [2.027, 2.975, 5.482], [0.948, 0.635, 8.766], [1.867, 4.512, 7.442], [0.804, 7.939, 15.688], [8.455, 9.714, 22.236], [8.131, 7.496, 14.443], [4.574, 9.708, 23.722], [5.913, 2.737, 19.624], [9.768, 0.924, 19.669], [3.377, 9.582, 20.058], [8.594, 2.748, 20.084], [8.827, 5.769, 13.727], [3.598, 6.171, 20.109], [4.831, 7.9, 19.631], [0.62, 0.953, 23.333], [2.331, 9.323, 18.152], [7.34, 0.966, 21.953], [1.137, 4.791, 18.709], [0.256, 5.915, 14.255], [5.871, 0.96, 23.347], [7.494, 6.258, 18.494], [3.212, 6.198, 22.242], [3.095, 0.972, 18.376], [1.765, 9.7, 23.76], [5.757, 0.917, 17.791], [4.574, 6.202, 23.724], [3.743, 4.305, 17.954], [1.766, 6.198, 23.761], [8.434, 0.991, 18.183], [7.019, 6.214, 23.774], [1.769, 2.699, 23.76], [9.01, 6.268, 20.008], [4.624, 4.458, 21.759], [0.622, 7.951, 23.337], [4.62, 0.956, 21.761], [0.621, 4.451, 23.336], [2.192, 3.067, 18.445], [6.326, 7.86, 18.116], [4.577, 2.71, 23.716], [8.624, 9.674, 20.087], [7.386, 2.808, 18.22], [10.045, 8.146, 19.556], [4.776, 2.968, 15.307], [4.682, 0.963, 19.624], [3.438, 2.824, 20.135], [10.006, 4.336, 19.65], [9.867, 0.965, 21.749], [1.92, 2.5, 16.576], [9.871, 7.959, 21.754], [4.624, 7.95, 21.764], [9.824, 9.714, 23.707], [5.871, 4.46, 23.349], [8.457, 6.214, 22.242], [10.351, 0.208, 15.49], [7.342, 7.962, 21.956], [7.02, 2.712, 23.768], [7.017, 9.712, 23.766], [1.206, 7.671, 18.73], [4.864, 4.547, 19.635], [6.208, 4.768, 17.803], [2.093, 0.951, 21.945], [9.825, 6.209, 23.715], [0.534, 2.468, 19.468], [8.455, 2.715, 22.238], [3.21, 9.702, 22.243], [0.505, 10.028, 19.02], [7.144, 9.81, 18.165], [3.715, 7.911, 18.005], [9.869, 4.462, 21.753], [2.098, 7.949, 21.952], [7.342, 4.467, 21.958], [2.094, 4.45, 21.947], [8.69, 4.469, 18.155], [9.828, 2.71, 23.709], [5.873, 7.958, 23.351], [3.21, 2.702, 22.238], [2.533, 5.72, 15.868], [10.473, 2.992, 11.577], [2.648, 9.912, 16.209], [4.599, 4.978, 16.022], [6.195, 6.154, 19.996], [2.604, 10.091, 12.499], [2.388, 6.239, 18.389], [9.3, 8.817, 15.783], [7.28, 9.644, 16.184], [8.848, 7.998, 17.928], [0.104, 2.288, 15.38], [1.403, 9.706, 14.183], [5.645, 9.394, 11.622], [5.869, 9.772, 19.768], [6.341, 9.122, 14.295], [9.172, 3.724, 14.317], [3.853, 1.154, 16.308], [2.553, 7.441, 13.971]]}, "structure_after_r2SCAN": {"cell_angstrom": [10.5, 10.5, 29.0], "elements": "Si O O O O Si O Si O O O O O O O O Si O O O O Si Si O Si Si Si Si O O O O O O O O O Si O O O Si Si O O O Si O Si Si Si Si O O Si O O O O O O O Si Si O O Si Si O Si O O Hf O O O Hf O O Hf O Hf Hf Hf O O O Hf Hf Hf O O O O O O O O O O O Hf O Hf Hf O O O Hf Hf O Hf O Hf O O O O O Hf Hf O O O O O Hf O O O O Hf Hf O Hf O O O O O O O Hf Hf O O O Y O O Li Y O O Y Y Li O Y O Y O", "tags": "111110011001101000000000011101110111111111001001100110110110101100000001212111111121211212121212122122221121111111212222212221112212211122221222111111111111111111", "positions_angstrom": [[2.681, 0.394, 11.124], [3.977, 4.722, 10.758], [7.85, 2.902, 16.19], [2.877, 6.909, 11.537], [4.179, 0.069, 10.496], [8.188, 0.898, 6.874], [1.486, 5.811, 5.226], [1.451, 2.872, 12.209], [6.371, 4.488, 11.758], [5.612, 6.841, 7.222], [10.018, 4.666, 8.485], [8.538, 5.734, 11.671], [7.242, 9.859, 12.523], [2.063, 1.444, 7.846], [8.768, 9.142, 10.484], [3.98, 1.221, 5.897], [5.26, 0.381, 6.468], [0.76, 6.857, 7.541], [5.217, 0.581, 8.068], [10.128, 4.132, 5.978], [8.543, 2.496, 7.201], [6.962, 6.324, 8.021], [1.515, 7.2, 6.135], [6.756, 0.891, 6.062], [4.861, 9.972, 9.176], [2.524, 5.403, 11.054], [9.455, 2.28, 10.579], [5.288, 2.28, 13.973], [9.312, 0.175, 5.9], [1.337, 2.142, 13.643], [4.88, 8.191, 12.937], [1.938, 4.443, 12.233], [3.102, 7.544, 6.348], [9.89, 9.57, 12.973], [2.42, 1.999, 11.226], [6.994, 5.1, 14.732], [6.261, 9.381, 9.782], [7.622, 3.603, 14.764], [1.643, 10.369, 9.988], [10.283, 1.659, 9.289], [6.842, 5.546, 9.46], [4.824, 4.448, 12.114], [1.259, 4.335, 5.939], [4.125, 8.691, 8.483], [1.556, 5.601, 9.813], [7.865, 5.227, 7.155], [2.407, 1.551, 6.215], [4.363, 5.618, 13.264], [3.684, 7.145, 12.916], [0.943, 5.465, 8.362], [9.067, 4.085, 7.234], [7.792, 9.152, 9.203], [4.53, 2.974, 12.72], [0.387, 9.993, 7.765], [8.751, 10.0, 11.917], [6.873, 2.513, 13.819], [1.448, 0.438, 5.519], [8.842, 1.058, 11.417], [4.925, 0.75, 14.323], [7.754, 7.709, 8.453], [8.289, 3.396, 10.242], [8.077, 10.421, 8.22], [7.586, 4.808, 10.727], [1.419, 6.807, 14.985], [0.643, 8.482, 5.582], [5.111, 9.277, 6.143], [0.287, 9.986, 6.141], [4.492, 8.036, 7.026], [2.027, 2.975, 5.482], [0.948, 0.635, 8.766], [1.867, 4.512, 7.442], [0.742, 8.118, 15.676], [8.319, 9.92, 22.144], [8.002, 7.651, 14.385], [4.438, 9.913, 23.63], [5.784, 2.937, 19.528], [9.626, 1.126, 19.575], [3.232, 9.784, 19.966], [8.451, 2.954, 19.987], [8.743, 5.953, 13.645], [3.46, 6.369, 20.01], [4.694, 8.107, 19.533], [0.484, 1.158, 23.24], [2.187, 9.528, 18.08], [7.204, 1.171, 21.86], [1.008, 4.997, 18.644], [0.159, 6.142, 14.184], [5.735, 1.166, 23.254], [7.364, 6.465, 18.407], [3.076, 6.404, 22.149], [2.964, 1.183, 18.302], [1.629, 9.906, 23.668], [5.625, 1.12, 17.692], [4.438, 6.407, 23.631], [3.621, 4.475, 17.86], [1.63, 6.403, 23.668], [8.289, 1.192, 18.107], [6.883, 6.419, 23.682], [1.633, 2.904, 23.667], [8.865, 6.474, 19.928], [4.488, 4.663, 21.666], [0.486, 8.156, 23.245], [4.484, 1.161, 21.668], [0.485, 4.656, 23.244], [2.053, 3.27, 18.363], [6.199, 8.073, 18.037], [4.441, 2.915, 23.623], [8.483, 9.878, 19.998], [7.273, 3.023, 18.127], [9.899, 8.348, 19.464], [4.735, 3.14, 15.275], [4.559, 1.178, 19.529], [3.298, 3.032, 20.049], [9.872, 4.546, 19.561], [9.731, 1.17, 21.657], [1.765, 2.684, 16.503], [9.735, 8.165, 21.661], [4.488, 8.156, 21.672], [9.688, 9.92, 23.615], [5.735, 4.666, 23.256], [8.321, 6.419, 22.149], [10.242, 0.366, 15.441], [7.206, 8.168, 21.864], [6.884, 2.917, 23.676], [6.881, 9.917, 23.673], [1.09, 7.878, 18.719], [4.729, 4.748, 19.544], [6.086, 4.953, 17.711], [1.957, 1.156, 21.852], [9.69, 6.414, 23.622], [0.383, 2.669, 19.357], [8.319, 2.92, 22.145], [3.074, 9.907, 22.151], [0.342, 10.233, 18.881], [7.01, 10.027, 18.079], [3.587, 8.128, 17.908], [9.733, 4.668, 21.66], [1.962, 8.155, 21.859], [7.206, 4.673, 21.865], [1.958, 4.655, 21.854], [8.566, 4.689, 18.075], [9.692, 2.916, 23.617], [5.737, 8.163, 23.258], [3.074, 2.908, 22.146], [2.399, 5.858, 15.829], [10.51, 3.045, 11.508], [2.537, 10.118, 16.139], [4.473, 5.152, 15.937], [6.06, 6.353, 19.897], [2.598, 10.133, 12.49], [2.243, 6.449, 18.314], [9.202, 8.969, 15.684], [7.2, 9.826, 16.113], [8.735, 8.153, 17.83], [-0.022, 2.43, 15.288], [1.334, 9.88, 14.154], [5.636, 9.376, 11.575], [5.729, 9.985, 19.682], [6.234, 9.309, 14.254], [9.111, 3.899, 14.162], [3.694, 1.372, 16.233], [2.507, 7.585, 13.962]]}, "run_times": ["melt and quench of 2 cells with the learned potential PET-MAD, 64 runs (162 atoms): 1,920 to 5,790 s each on 4 vCPUs (AMD EPYC, Intel Xeon).", "r²SCAN relaxation, 128 runs (162 atoms): 92 to 1,271 s each on 16 vCPUs (AMD EPYC, Intel Xeon).", "HSE06 single point, 4 runs (162 atoms): 438 to 804 s each on 16 vCPUs (AMD EPYC, Intel Xeon)."]}